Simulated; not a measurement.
{"formula": "CuZrNS", "space_group": "R-3m", "property": "band gap under pressure", "method": {"name": "r²SCAN, from cells of slightly less and more volume with the shape and atoms relaxed, at 0 K", "program": "dft", "known_error": "In our tests of r²SCAN on nine mostly stiff crystals without moments, the gap's dE/d ln V was on average 1.0 eV from the measured one and its dE/dP 7 meV per GPa, though a soft crystal's error per GPa can be many times that."}, "notes": ["The remaining notes are on the crystal's structure and ground state.", "r²SCAN puts Cu's and Ag's filled d levels too high, so such a compound's gap is typically 0.6 to 1.1 eV too narrow, and can close."], "values": {"gap_slope_with_pressure_meV_per_GPa": 21.5, "gap_slope_with_log_volume_eV": -3.14, "least_direct_gap_slope_with_log_volume_eV": -4.47, "hydrostatic_bulk_modulus_GPa": 146}, "structure": {"cell": {"a": 3.666, "c": 29.365}, "sites": [["Cu", "6c", 0, 0, 0.1913], ["Zr", "6c", 0, 0, 0.3773], ["N", "6c", 0, 0, 0.304], ["S", "6c", 0, 0, 0.1091]], "relaxed_in": "r²SCAN", "starting_structure": "a calculated one from the Alexandria database"}, "ground_state": {"method": "r²SCAN", "program": "dft", "energy_above_hull_meV_per_atom": 43, "band_gap_eV": 0.77, "magnetic_order": "none"}, "notes_on_the_results": {"notes": ["With 2% less and more volume (steps of 0.02 in ln V), and the shape and atoms relaxed, the pressure changes by +3.06 and −2.79 GPa, which is a bulk modulus of 146 GPa. Each 1% of volume changes a by 0.31% and c by 0.39%.", "The r²SCAN gap changes by +61 meV when squeezed and by −64 meV when stretched, so dE/d ln V is −3.14 eV and dE/dP is 21.5 meV per GPa.", "The least direct gap changes by +89 meV when squeezed and by −90 meV when stretched, so its dE/d ln V is −4.47 eV and its dE/dP is 30.6 meV per GPa."]}, "run_times": {"this_property": ["r²SCAN relaxation in a fixed cell, 5 runs (8 atoms, 432 k-points): from 9 s to 12 s (both of those: 4 steps) on 16 vCPUs (Intel Xeon), summing to 52 s.", "r²SCAN single point with band energies, 3 runs (8 atoms, 242 k-points, bands at 43 k-points): 7 s each on 4 vCPUs (AMD EPYC), summing to 21 s.", "Together these used 15 vCPU-minutes."]}}